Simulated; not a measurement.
{"formula": "Ba2RuNbO6", "space_group": "Fm-3m", "property": "electric field gradients and quadrupole couplings", "method": {"name": "r²SCAN", "program": "dft", "known_error": "In our tests on 74 crystals, none a known magnet or with a U, 83 quadrupole couplings lay typically 10% from the measured ones, but small ones can be far off, and in four salts with nearly degenerate d orbitals Fe's Mössbauer splittings were mostly 1.6 to 3 times too large."}, "notes": ["The gradients are for atoms at rest. Vzz is the tensor's principal value of largest size. A coupling is the size of eQVzz/h, for the isotope's tabulated quadrupole moment Q (Stone, IAEA, INDC(NDS)-0833, 2021).", "The gradients are those of the magnetic state, whose order, uneven filling of the orbitals or slight distortion can give a site a gradient or an asymmetry that the structure's symmetry forbids. Where it makes a site's atoms differ, the largest is given. An NQR line leaves out the hyperfine field of that order, which would split it.", "The remaining notes are on the crystal's structure and ground state.", "Without a U, r²SCAN can turn an insulating oxide or halide with moments into a metal.", "r²SCAN can give a metal moments that are too large, or that the real one lacks, and can choose the wrong order."], "caution": "The crystal's structure or ground state is in some doubt; see the notes after the results.", "structure": {"cell": {"a": 8.103}, "sites": [["Ba", "8c", 0.25, 0.25, 0.25], ["Ru", "4a", 0, 0, 0], ["Nb", "4b", 0.5, 0.5, 0.5], ["O", "24e", 0.2532, 0, 0]], "relaxed_in": "r²SCAN", "starting_structure": "a calculated one from the Alexandria database"}, "values": {"sites": {"Ba": {"Vzz_1e21_V_per_m2": 0.0}, "Ru": {"Vzz_1e21_V_per_m2": 0.0}, "Nb": {"Vzz_1e21_V_per_m2": 0.0}, "O": {"Vzz_1e21_V_per_m2": 5.64, "asymmetry": 0.0, "Vzz_axis": "along ⟨100⟩ (along its bonds to Nb and Ru)", "isotope": "17O", "quadrupole_coupling_size_MHz": 3.49, "highest_NQR_line_MHz": 1.05}}}, "ground_state": {"method": "r²SCAN", "program": "dft", "energy_above_hull_meV_per_atom": 11, "magnetic_order": "ferromagnetic"}, "notes_on_the_results": {"notes": ["Among the atoms of O, Vzz lies along 3 different directions.", "By Löwdin's projections, O's p orbital along the axis of Vzz holds 1.56 electrons, and the two across it 1.69 each on average. These counts move charge from anions to cations, so they compare only between sites with like neighbours, and to about 0.03 electron. In our tests an imbalance of under 0.2 electron followed the gradient poorly.", "The remaining notes are on the crystal's structure and ground state.", "The Ru ions lie on a symmetry axis and, by a rough count from the net moment, may have their d level partly filled. Uniform strains that split it led to no clearly lower state, but no run started from a Jahn–Teller distortion that alternates from ion to ion. So r²SCAN could have missed a gap that needs such a distortion, or an order of the orbitals or charges.", "The ground state leaves out spin–orbit coupling, which is strong on Ru, and can change or remove the moments, and with them the order and any gap."]}, "run_times": {"this_property": ["r²SCAN single point with electric field gradients (10 atoms, 14×14×14 k-mesh, spin-polarised): 21 s on 16 vCPUs (AMD EPYC).", "r²SCAN single point with electric field gradients (10 atoms, 11×11×11 k-mesh, spin-polarised): 36 s on 4 vCPUs (AMD EPYC).", "r²SCAN single point (10 atoms, 1,024 k-points, spin-polarised): 38 s on 4 vCPUs (AMD EPYC).", "Together these used 11 vCPU-minutes."]}}